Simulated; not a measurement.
{"formula": "SrAgSn", "space_group": "Pnma", "property": "optical response and colour of a metal", "method": {"name": "r²SCAN", "program": "dft", "known_error": "In our tests on 21 metals, its reflectance near 633 nm missed the measured one by 4 percentage points in the median, but by 19 to 28 in copper, TiN and AuAl₂, and in an earlier test by 38 in VN."}, "notes": ["The spectrum is that of independent particles, without local fields or spin–orbit coupling. The free electrons' damping isn't calculated, but taken as 0.1 eV. The transitions between bands are smeared by 0.1 eV, and their lifetimes, which would smooth peaks and dips, are left out.", "A reflectance is a flat surface's at normal incidence, and the colour is that of its mirror reflection in daylight. They and ε are means over polarisations. The film is free-standing and has that mean ε, and the sunlight is AM1.5G. The sphere is far smaller than the wavelength, and a value for a range is a mean over photon energy.", "r²SCAN puts the filled d bands of Ag too high, so any transitions from them begin too low, in a true metal by some tenths of an eV.", "The lowest plasmon is taken as the first energy at which ε₁ rises through zero with an ε₂ under 2, or under 5 if that zero is sharp. The strongest peak of energy loss can lie far higher. Over 8 eV ε₁ often grazes zero, so the plasmon can be many eV wide, and another zero could have counted. Its energy hasn't been tested against measurement."], "caution": "The crystal's structure or ground state is in some doubt; see the notes after the results.", "values": {"unscreened_plasma_energy_of_free_electrons_eV": 3.31, "least_unscreened_plasma_energy_over_polarisations_eV": 2.53, "polarisation_of_plasmon_and_onset": "along b", "lowest_plasmon_eV": 11.38, "interband_onset_eV": null, "reflectance_percent": {"450 nm": 51, "550 nm": 52, "633 nm": 43, "650 nm": 41}, "permittivity_at_633_nm": {"ε1": 9.4, "ε2": 15}, "interband_ε2": {"0.5 eV": 31, "0.75 eV": 22, "1 eV": 17, "1.25 eV": 11, "1.5 eV": 11, "2 eV": 16, "3 eV": 9.0, "5 eV": 5.2}, "colour_CIELAB": {"L*": 76, "a*": -7, "b*": -1, "C*": 7}, "sunlight_absorbed_by_an_opaque_piece_percent": 51, "daylight_through_a_10_nm_film_percent": 24, "width_of_hyperbolic_range_eV": 0.0, "absorption_of_a_small_sphere_in_water_um2_per_um3": {"400 to 700 nm": 18, "700 to 1350 nm": 8.6}, "mean_interband_ε2_from_800_to_2500_nm": 18}, "structure": {"cell": {"a": 7.957, "b": 4.891, "c": 8.384}, "sites": [["Sr", "4c", 0.0046, 0.25, 0.2036], ["Ag", "4c", 0.3119, 0.25, 0.9172], ["Sn", "4c", 0.1944, 0.25, 0.5892]], "relaxed_in": "r²SCAN", "starting_structure": "a calculated one from the Open Quantum Materials Database"}, "ground_state": {"method": "r²SCAN", "program": "dft", "energy_above_hull_meV_per_atom": 33, "magnetic_order": "none"}, "notes_on_the_results": {"notes": ["The free electrons' plasma energy is 3.31 eV (2.5 along a, 4.0 along b and 3.2 along c). The plasmon is given for light polarised along b, where the crystal conducts best. That polarisation's ε₁ first rises through zero at 1.49 eV, but with an ε₂ of 8.3 that is too damped to count as a plasmon. The lowest zero that is sharp, or has little loss, is the plasmon at 11.38 eV.", "Up to 8 eV, the mean ε₂ of the transitions between bands has a local peak of 20 at 2.3 eV. For light polarised along b, the ε₂ of the transitions between bands is already over 1 at 0.3 eV, the lowest energy that is looked at, so no onset is given. A clear window, in which it stays under 1 just above the plasmon, is looked for only where the plasmon lies under 5 eV.", "At 633 nm, by axis, ε is 12 + 22i along a, 5.8 + 12i along b and 10 + 11i along c. Depending on the polarisation, it reflects 51% along a, 39% along b and 38% along c, a contrast of 13 points.", "Between 0.5 and 5 eV, a small sphere of it in water absorbs with its most prominent peak at 1.56 eV, where its cross-section for each volume is 11 μm² per μm³ and ε is −0.09 + 10i for the polarisation that absorbs most. By 5 eV that cross-section has risen further, to 86. The sphere's plasmon needs ε₁ near −3.5 and a small ε₂.", "From 2.95 eV to 3.72 eV, ε₁ is negative for one polarisation and positive for another, and that is the widest of several such stretches. But to count as hyperbolic it has to be larger in size than ε₂ in both, and no such range is 0.05 eV wide. Within that stretch it comes nearest at 3.17 eV, where ε is −1.9 + 7.2i along a, 1.8 + 7.4i along b and −2.4 + 10i along c.", "The remaining notes are on the crystal's structure and ground state.", "The crystal lies 33 meV per atom above another structure of this formula, one built by analogy with a form of EuAgSn, in space group Imm2."]}, "run_times": {"this_property": ["r²SCAN single point with independent-particle optics (12 atoms, 180 k-points, 45-point k-mesh for the optics, 198 bands, k·p interpolation between the k-points): 2.4 min on 4 vCPUs (Intel Xeon)."]}}